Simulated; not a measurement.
{"formula": "La2RuPd", "space_group": "Amm2", "property": "optical response and colour of a metal", "method": {"name": "r²SCAN", "program": "dft", "known_error": "In our tests on 21 metals, its reflectance near 633 nm missed the measured one by 4 percentage points in the median, but by 19 to 28 in copper, TiN and AuAl₂, and in an earlier test by 38 in VN."}, "notes": ["The spectrum is that of independent particles, without local fields or spin–orbit coupling. The free electrons' damping isn't calculated, but taken as 0.1 eV. The transitions between bands are smeared by 0.1 eV, and their lifetimes, which would smooth peaks and dips, are left out.", "A reflectance is a flat surface's at normal incidence, and the colour is that of its mirror reflection in daylight. They and ε are means over polarisations. The film is free-standing and has that mean ε, and the sunlight is AM1.5G. The sphere is far smaller than the wavelength, and a value for a range is a mean over photon energy. The dip is the lowest clear local minimum from 390 to 750 nm, and its place is only rough.", "r²SCAN misplaces the f levels of La, so the transitions from or to them are unreliable.", "The lowest plasmon is taken as the first energy at which ε₁ rises through zero with an ε₂ under 2, or under 5 if that zero is sharp. The strongest peak of energy loss can lie far higher. Over 8 eV ε₁ often grazes zero, so the plasmon can be many eV wide, and another zero could have counted. Its energy hasn't been tested against measurement."], "structure": {"cell": {"a": 4.566, "b": 4.149, "c": 10.312}, "sites": [["La", "2a", 0, 0, 0], ["La", "2b", 0.5, 0, 0.2947], ["Ru", "2a", 0, 0, 0.7718], ["Pd", "2b", 0.5, 0, 0.586]], "relaxed_in": "r²SCAN", "starting_structure": "a calculated one from the Open Quantum Materials Database"}, "values": {"unscreened_plasma_energy_of_free_electrons_eV": 2.95, "least_unscreened_plasma_energy_over_polarisations_eV": 2.64, "polarisation_of_plasmon_and_onset": "along c", "lowest_plasmon_eV": 12.06, "interband_onset_eV": null, "reflectance_percent": {"450 nm": 48, "550 nm": 50, "633 nm": 56, "650 nm": 56}, "permittivity_at_633_nm": {"ε1": -0.48, "ε2": 22}, "dip_in_reflectance": {"wavelength_nm": 400, "reflectance_percent": 46}, "interband_ε2": {"0.5 eV": 54, "0.75 eV": 41, "1 eV": 26, "1.25 eV": 23, "1.5 eV": 33, "2 eV": 21, "3 eV": 14, "5 eV": 8.0}, "plasmonic_quality_−ε1/ε2_at_633_nm": 0.02, "colour_CIELAB": {"L*": 77, "a*": 2, "b*": 3, "C*": 4}, "sunlight_absorbed_by_an_opaque_piece_percent": 45, "daylight_through_a_10_nm_film_percent": 24, "width_of_hyperbolic_range_eV": 0.0, "absorption_of_a_small_sphere_in_water_um2_per_um3": {"400 to 700 nm": 15, "700 to 1350 nm": 4.5}, "mean_interband_ε2_from_800_to_2500_nm": 34}, "ground_state": {"method": "r²SCAN", "program": "dft", "energy_above_hull_meV_per_atom": 28, "magnetic_order": "none"}, "notes_on_the_results": {"notes": ["The free electrons' plasma energy is 2.95 eV (2.6 along a, 2.8 along b and 3.4 along c). The plasmon is given for light polarised along c, where the crystal conducts best. That polarisation's ε₁ first rises through zero at 0.76 eV, but with an ε₂ of 29 that is too damped to count as a plasmon. The lowest zero that is sharp, or has little loss, is the plasmon at 12.06 eV.", "Up to 8 eV, the mean ε₂ of the transitions between bands has local peaks of 54 at 0.5 eV and 33 at 1.5 eV. For light polarised along c, the ε₂ of the transitions between bands is already over 1 at 0.3 eV, the lowest energy that is looked at, so no onset is given. A clear window, in which it stays under 1 just above the plasmon, is looked for only where the plasmon lies under 5 eV.", "At 633 nm, by axis, ε is −2.4 + 16i along a, −2.5 + 20i along b and 3.5 + 28i along c. Depending on the polarisation, it reflects 53% along a, 56% along b and 57% along c, a contrast of 4 points.", "The absorption of a small sphere of it in water has no strong, clear peak between 0.5 and 5 eV, but rises to 66 μm² per μm³ by 5 eV. The sphere's plasmon needs ε₁ near −3.5 and a small ε₂.", "From 1.46 eV to 3.91 eV, ε₁ is negative for one polarisation and positive for another, and that is the widest of several such stretches. But to count as hyperbolic it has to be larger in size than ε₂ in both, and no such range is 0.05 eV wide. Within that stretch it comes nearest at 1.72 eV, where ε is −3.0 + 19i along a, −4.9 + 25i along b and 9.3 + 32i along c."]}, "run_times": {"this_property": ["r²SCAN single point with independent-particle optics (4 atoms, 756 k-points, 378-point k-mesh for the optics, 92 bands, k·p interpolation between the k-points): 83 s on 4 vCPUs (AMD EPYC)."]}}